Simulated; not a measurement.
{"what": "The passage of one Fe atom through monolayer GaS with one S vacancy in the upper face.", "series": ["Metals through monolayer GaS with one S vacancy in the upper face (the metal changes)", "Fe through openings in monolayer GaS (the opening changes)", "Fe through sheets with one chalcogen vacancy in the upper face (the sheet changes)"], "method": "Plane-wave PAW DFT in our DFT code, with a smooth cutoff about 510 eV, Gaussian smearing of 0.01 eV, a dipole correction and a search for lower electronic states at each minimum and top. Structures, and every value that names no other method, are from r²SCAN+rVV10 on Γ alone, at its own lattice constant. The values of HSE06+rVV10, rev-vdW-DF2, RPBE are single points at those structures, and not their own minima or saddles. HSE06's rVV10 has our DFT code's own fitted damping. RPBE has no dispersion. Each value under energies includes the change that r²SCAN+rVV10 gave on a Γ-centred 3×3 k-mesh. The periodic cell is neutral, with one guest, and the sheet free-standing, with no substrate, metal film or field. Energies are static, with no zero-point or thermal terms, and with collinear spin and no spin–orbit coupling.", "search": "The learned potential PET-MAD-S 1.6 proposed the structures: it dropped the atom on up to ten spots of each face (or of one, where they're alike) and put it at 16 random places in the sheet, all within 2.7 Å of the defect's middle, and relaxed 5 ways through, of which 1 had its minima relaxed in DFT. The minima and tops given here were then relaxed in r²SCAN+rVV10, with every atom free and the cell fixed, the tops by a climbing elastic band. The atom was also dropped into the widest channel in r²SCAN+rVV10 itself. The path is the lowest over all those hops, which may be joined through copies by symmetry. Hops that looked far lower than the highest weren't climbed. No path was tried on which the atom stays behind in place of one of the sheet's, so a lower route may exist.", "lab_check": "The barriers are unchecked, as we found no measured one for a metal's passage through a known opening. Against related measurements, mostly on supported sheets or bulk crystals, r²SCAN+rVV10 missed two of our marks. Taking a top under the free atom's energy plus 0.3 eV as passable, it gave 4 of 5 reported outcomes (3 of them inferred with DFT's help), but not the only one that was blocked, Au at bilayer silica. For K on graphene it gave a binding 46% (0.46 eV) stronger, and a height just over 7% lower, than those on graphite, against marks of 25% and 7%. It met our marks on 6 bond lengths in graphene's holes (1.2% off on average; 4 are EXAFS fits of N-doped carbon powders) and on adatoms' sites and magnetism (5 of 6 right, but not Co's site).", "known_errors": "The search can miss a lower path or minimum. A second one, with other random starts and twice the effort, moved 5 of 58 random cases' barriers by over 0.1 eV: one down by 0.4 eV (53%), and four up by 8 to 14%. Another learned potential led DFT to a barrier over 0.1 eV lower in 2 of 27 (by 4 to 5%), and to such a deeper minimum in 1 of 28 (by 7% of its binding). Cells about twice as large moved 10 barriers by 0.05 eV on average (1.5% of their mean, but 45% of the smallest), and their binding energies by up to 7%, though the cases that depend most on the k-mesh weren't among them. In 4 cases VASP, on the same structures, differed by up to 0.02 eV in the barrier (at most 8%) and up to 0.13 eV in the binding energy (29% of that one).", "definitions": "A minimum counts if the guest has pulled none of the sheet's atoms from its place and lies within 3.5 Å of the defect's axis, or else only where no other was found. A landing is the lowest such one that an atom dropped from that side relaxed into, which can lie within the sheet, or at which the proposed paths stopped at over 2.8 Å from the middle on that side, if the way from there has the same top. A barrier is the path's top over that landing, so it leaves out the energy to get away again afterwards. The binding energy is the free atom's and the empty sheet's, less that of the deepest minimum that counts, which needn't lie on the path. A height is over the sheet's middle plane, as that lies about the atom. The solid metal is bcc Fe. An atom is out of its place if it has lost over half of its bonds or, except at a landing, if the guest has taken its site. Such exchanges weren't searched for, and can lie much deeper.", "empty_sheet": {"cell": "Ga32S31", "unstrained_lattice_constant_A": 3.577, "faces_are_alike": false, "widest_straight_channel_radius_to_the_nuclei_A": 1.96, "cell_moment_muB": {"r²SCAN+rVV10": 0.0, "HSE06+rVV10": 0.0, "rev-vdW-DF2": 0.0, "RPBE": 0.0}, "highest_filled_and_lowest_empty_level_from_the_upper_vacuum_eV": {"r²SCAN+rVV10": [-6.12, -4.05], "HSE06+rVV10": [-6.36, -3.89]}, "about": "This is the lowest form that was found from starts near the plain cut. One whose atoms have hopped to other sites could be lower.", "largest_move_as_the_opening_relaxed_A": 0.27}, "free_atom_moment_muB": {"r²SCAN+rVV10": 4.0, "HSE06+rVV10": 4.0, "rev-vdW-DF2": 4.0, "RPBE": 4.0}, "outcome": "A trap lies on the path, out of which the atom has to climb about 3.0 eV in r²SCAN+rVV10, more than the barrier from above. On the way from below the atom meets a trap, out of which it has to climb about 2.2 eV in r²SCAN+rVV10, more than the barrier from that side.", "energies": {"barrier_from_above_eV": {"r²SCAN+rVV10": 1.65, "HSE06+rVV10": 1.69, "rev-vdW-DF2": 1.31, "RPBE": 1.44}, "barrier_from_below_eV": {"r²SCAN+rVV10": 0.54, "HSE06+rVV10": 0.82, "rev-vdW-DF2": 0.39, "RPBE": 0.55}, "binding_energy_eV": {"r²SCAN+rVV10": 4.38, "HSE06+rVV10": 3.33, "rev-vdW-DF2": 4.45, "RPBE": 3.71}, "top_over_the_free_atom_eV": {"r²SCAN+rVV10": -1.37, "HSE06+rVV10": -0.49, "rev-vdW-DF2": -1.64, "RPBE": -0.86}, "top_over_the_deepest_minimum_eV": {"r²SCAN+rVV10": 3.02, "HSE06+rVV10": 2.84, "rev-vdW-DF2": 2.81, "RPBE": 2.85}, "deepest_minimum_over_the_solid_metal_eV": {"r²SCAN+rVV10": 0.5}, "top_over_the_solid_metal_eV": {"r²SCAN+rVV10": 3.52}}, "agreement": {"barrier_from_above": "The 4 functionals span 0.38 eV (23% of r²SCAN+rVV10's value), and agree on the sign.", "binding_energy": "The 4 functionals span 1.12 eV (26% of r²SCAN+rVV10's value), and agree on the sign.", "top_over_the_free_atom": "The 4 functionals span 1.15 eV (84% of r²SCAN+rVV10's value), and agree on the sign."}, "landing_from_above": {"height_A": 2.63, "nearest_neighbours_A": {"Ga": [2.39, 2.39, 2.45]}, "guest_hirshfeld_moment_muB": 2.52, "guest_bader_charge_e": 0.12, "largest_move_of_a_sheet_atom_A": 0.2, "cell_moment_muB": {"r²SCAN+rVV10": 2.0, "HSE06+rVV10": 2.0, "rev-vdW-DF2": 2.0, "RPBE": 2.0}, "highest_filled_and_lowest_empty_level_from_the_upper_vacuum_eV": {"r²SCAN+rVV10": [-5.24, -3.87], "HSE06+rVV10": [-5.78, -3.72]}}, "landing_from_below": {"height_A": -3.27, "nearest_neighbours_A": {"S": [2.23, 2.3, 2.31], "Ga": [2.33]}, "guest_hirshfeld_moment_muB": 2.97, "guest_bader_charge_e": 0.78, "sheet_bonds_opened": ["Ga–S from 2.33 to 3.24 Å"], "largest_move_of_a_sheet_atom_A": 0.57, "cell_moment_muB": {"r²SCAN+rVV10": 4.0, "HSE06+rVV10": 4.0, "rev-vdW-DF2": 4.0, "RPBE": 4.0}, "highest_filled_and_lowest_empty_level_from_the_upper_vacuum_eV": {"r²SCAN+rVV10": [-5.16, -4.53], "HSE06+rVV10": [-5.3, -4.41]}}, "deepest_minimum": {"height_A": 0.17, "nearest_neighbours_A": {"Ga": [2.3, 2.3, 2.3, 2.44, 2.44, 2.46]}, "guest_hirshfeld_moment_muB": 1.9, "guest_bader_charge_e": -0.04, "largest_move_of_a_sheet_atom_A": 0.22, "cell_moment_muB": {"r²SCAN+rVV10": 2.0, "HSE06+rVV10": 2.0, "rev-vdW-DF2": 2.0, "RPBE": 2.0}, "highest_filled_and_lowest_empty_level_from_the_upper_vacuum_eV": {"r²SCAN+rVV10": [-5.44, -4.3], "HSE06+rVV10": [-5.79, -3.87]}}, "top_of_the_path": {"height_A": -1.28, "nearest_neighbours_A": {"Ga": [2.31, 2.31, 2.34], "S": [2.38, 2.39, 2.39]}, "guest_hirshfeld_moment_muB": 2.29, "guest_bader_charge_e": 0.5, "largest_move_of_a_sheet_atom_A": 0.29, "cell_moment_muB": {"r²SCAN+rVV10": 2.0, "HSE06+rVV10": 2.0, "rev-vdW-DF2": 2.0, "RPBE": 2.0}, "highest_filled_and_lowest_empty_level_from_the_upper_vacuum_eV": {"r²SCAN+rVV10": [-5.34, -4.32], "HSE06+rVV10": [-5.34, -4.15]}, "energy_of_bending_the_sheet_alone_eV": 1.1}, "path": {"about": "From above to below, in r²SCAN+rVV10, without the finer mesh. Energies count from the landing from above, and the images' include the smearing's entropy.", "steps": [{"minimum_eV": 0.0, "height_A": 2.63, "nearest_neighbours_A": {"Ga": [2.39, 2.39, 2.45]}}, {"hop": "climbed", "top_eV": 0.92, "images_height_A": [2.63, 2.09, 1.32, 0.64, 0.17, 0.17], "images_eV": [0.0, 0.36, 0.92, 0.02, -1.19, -1.33], "images_cell_moment_muB": [2.0, 2.0, 2.0, 2.0, 2.0, 2.0]}, {"minimum_eV": -1.33, "height_A": 0.17, "nearest_neighbours_A": {"Ga": [2.3, 2.3, 2.3, 2.44, 2.44, 2.46]}}, {"hop": "climbed", "top_eV": 1.66, "images_height_A": [0.17, 0.1, -0.13, -0.37, -0.47, -0.74, -1.28, -1.95, -2.41], "images_eV": [-1.33, -1.21, -0.05, 1.01, 0.99, 1.25, 1.66, 1.35, 1.06], "images_cell_moment_muB": [2.0, 2.0, 2.0, 2.0, 2.0, 2.0, 2.0, 2.0, 2.0]}, {"minimum_eV": 1.06, "height_A": -2.41, "nearest_neighbours_A": {"S": [2.24, 2.25, 2.25], "Ga": [2.38, 2.4, 2.45]}}, {"hop": "climbed", "top_eV": 1.39, "images_height_A": [-2.41, -2.51, -2.78, -3.06, -3.27], "images_eV": [1.06, 1.28, 1.23, 1.39, 1.16], "images_cell_moment_muB": [2.0, 2.0, 4.0, 4.0, 4.0]}, {"minimum_eV": 1.16, "height_A": -3.27, "nearest_neighbours_A": {"S": [2.23, 2.3, 2.31], "Ga": [2.33]}}], "crosses_this_far_from_the_axis_A": 0.2}, "structures": {"about": "Cartesian positions in Å, from r²SCAN+rVV10, of the guest and of 24 of the sheet's atoms about its way.", "cell": [[14.308, 0.0, 0.0], [-7.154, 12.391, 0.0], [0.0, 0.0, 19.0]], "empty": ["Ga -1.56 0.90 1.17", "Ga -1.74 1.00 -1.29", "S 0.00 0.00 -2.47", "S -1.74 2.99 2.26", "S -1.79 3.10 -2.29", "Ga 0.00 -1.80 1.17", "Ga 0.00 -2.01 -1.29", "S 1.72 -3.00 2.26", "S 1.79 -3.10 -2.29", "Ga 1.56 0.90 1.17", "Ga 1.74 1.00 -1.29", "S 3.46 0.01 2.26", "S 3.58 0.00 -2.29", "S 1.74 2.99 2.26", "S 1.79 3.10 -2.29", "Ga 3.57 -2.06 1.22", "Ga -5.32 1.03 1.24", "S -3.46 0.01 2.26", "S -3.58 0.00 -2.29", "Ga -1.77 -5.13 1.24", "Ga -3.57 -2.06 1.22", "Ga -3.59 -2.07 -1.22", "S -1.72 -3.00 2.26", "S -1.79 -3.10 -2.29"], "landing_from_above": ["Fe -0.15 -0.09 2.56", "Ga -1.70 1.03 1.13", "Ga -1.78 1.04 -1.30", "S 0.00 0.00 -2.38", "S -1.79 3.09 2.28", "S -1.79 3.12 -2.32", "Ga 0.04 -1.99 1.13", "Ga 0.01 -2.06 -1.30", "S 1.78 -3.09 2.28", "S 1.81 -3.11 -2.33", "Ga 1.63 0.94 1.23", "Ga 1.76 1.02 -1.22", "S 3.52 -0.01 2.29", "S 3.57 0.00 -2.28", "S 1.75 3.06 2.29", "S 1.78 3.10 -2.28", "Ga 3.58 -2.07 1.22", "Ga -5.35 1.04 1.24", "S -3.51 0.02 2.29", "S -3.59 0.00 -2.32", "Ga -1.78 -5.15 1.24", "Ga -3.55 -2.05 1.22", "Ga -3.57 -2.06 -1.22", "S -1.74 -3.05 2.28", "S -1.80 -3.11 -2.32"], "landing_from_below": ["Fe -2.02 0.95 -3.05", "Ga -1.38 1.06 1.68", "Ga -1.68 1.10 -0.76", "S -0.03 0.01 -2.40", "S -1.79 3.24 2.46", "S -1.76 3.12 -2.29", "Ga 0.19 -1.85 1.14", "Ga 0.00 -2.09 -1.32", "S 1.80 -3.10 2.28", "S 1.82 -3.12 -2.36", "Ga 1.37 0.73 1.28", "Ga 1.70 1.02 -1.16", "S 3.47 -0.02 2.29", "S 3.51 0.00 -2.24", "S 1.73 2.97 2.27", "S 1.78 3.09 -2.23", "Ga 3.61 -2.07 1.24", "Ga -5.25 1.02 1.17", "S -3.45 0.04 2.31", "S -3.92 -0.18 -2.72", "Ga -1.76 -5.12 1.20", "Ga -3.48 -1.96 1.13", "Ga -3.60 -2.03 -1.34", "S -1.67 -2.97 2.15", "S -1.81 -3.12 -2.37"], "deepest_minimum": ["Fe 0.08 -0.04 0.02", "Ga -1.59 0.91 1.29", "Ga -1.70 0.98 -1.34", "S 0.02 -0.01 -2.65", "S -1.76 3.04 2.28", "S -1.79 3.10 -2.30", "Ga -0.05 -1.93 1.33", "Ga -0.04 -2.03 -1.39", "S 1.74 -3.07 2.29", "S 1.79 -3.12 -2.31", "Ga 1.65 1.01 1.33", "Ga 1.75 1.05 -1.39", "S 3.53 0.02 2.30", "S 3.60 0.00 -2.31", "S 1.78 3.09 2.33", "S 1.80 3.15 -2.35", "Ga 3.54 -2.04 1.22", "Ga -5.33 1.03 1.24", "S -3.51 0.01 2.29", "S -3.58 -0.01 -2.30", "Ga -1.77 -5.15 1.23", "Ga -3.56 -2.06 1.23", "Ga -3.57 -2.06 -1.21", "S -1.79 -3.09 2.33", "S -1.83 -3.13 -2.34"], "top_of_the_path": ["Fe -1.76 -1.02 -1.34", "Ga -1.46 0.99 1.21", "Ga -1.72 1.29 -1.29", "S 0.01 0.01 -2.54", "S -1.77 3.08 2.34", "S -1.79 3.23 -2.37", "Ga 0.13 -1.76 1.21", "Ga 0.26 -2.14 -1.29", "S 1.78 -3.07 2.34", "S 1.90 -3.17 -2.37", "Ga 1.43 0.83 1.17", "Ga 1.69 0.98 -1.27", "S 3.43 0.00 2.25", "S 3.57 -0.01 -2.27", "S 1.71 2.97 2.25", "S 1.77 3.09 -2.27", "Ga 3.57 -2.08 1.26", "Ga -5.31 1.04 1.23", "S -3.42 0.03 2.20", "S -3.66 -0.01 -2.37", "Ga -1.76 -5.12 1.23", "Ga -3.55 -2.05 1.19", "Ga -3.79 -2.19 -1.26", "S -1.68 -2.98 2.20", "S -1.84 -3.17 -2.37"]}, "run_times": ["relaxation with r²SCAN+rVV10 in our DFT code (4 atoms): 8 s on 8 vCPUs (AMD EPYC).", "starting structures, relaxed by the learned potential PET-MAD-S 1.6 (63 atoms): 28 s on 4 vCPUs (AMD EPYC).", "r²SCAN+rVV10 relaxations in our DFT code, with searches for lower electronic states, 24 runs (63 to 64 atoms): 27 to 1,188 s each on 16 vCPUs (AMD EPYC, Intel Xeon).", "a search for resting places and paths, by the learned potential PET-MAD-S 1.6 (64 atoms): 393 s on 8 vCPUs (Intel Xeon).", "r²SCAN+rVV10 climbing elastic band in our DFT code, with a search for lower electronic states at its top, 3 runs (64 atoms): 1,306 to 2,238 s each on 16 vCPUs (AMD EPYC, Intel Xeon).", "single points in our DFT code, with searches for lower electronic states, by r²SCAN+rVV10, rev-vdW-DF2, RPBE, 6 runs (1 to 64 atoms): 229 to 1,368 s each on 16 vCPUs (AMD EPYC, Intel Xeon).", "HSE06+rVV10 single point in our DFT code, started from r²SCAN+rVV10's, with searches for lower electronic states, 4 runs (64 atoms): 35 to 50 s each on one H100.", "single points in our DFT code, with searches for lower electronic states, by r²SCAN+rVV10 (63 atoms): 60 s on 16 vCPUs (Intel Xeon).", "HSE06+rVV10 single point in our DFT code, started from r²SCAN+rVV10's, with searches for lower electronic states (1 atoms): 28 s on one H200.", "HSE06+rVV10 single point in our DFT code, started from r²SCAN+rVV10's, with searches for lower electronic states (63 atoms): 439 s on 16 vCPUs (AMD EPYC).", "r²SCAN+rVV10 relaxation of the solid metal in our DFT code (1 atoms): 9 s on 8 vCPUs (AMD EPYC)."]}